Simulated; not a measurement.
{"property": "how strain changes a hop's barrier", "host": "rutile SnO2", "formula": "SnO2", "defect": "an interstitial Ga", "symbol": "Ga_i", "method": "Plane-wave PAW DFT, in a supercell of 120 sites with one k-point away from Γ, Gaussian smearing of 0.01 eV and no symmetry, at 0 K and without vibrations, dispersion or spin–orbit coupling. The starts are the lowest form and the highest saddle of the lowest path for long-range travel that a search with elastic bands had found in r²SCAN, without strain and with an older build. r²SCAN relaxed the atoms to 0.005 eV/Å without strain, and to 0.01 at each strain of the series. The saddle, to twice those forces, came from a minimum-mode search that tested its curvature and order once but not its ends, and was mostly followed by relaxations across that mode and our own Newton steps along it. HSE06 and PBEsol each moved the atoms again, without strain. Each method has its own lattice and elastic constants, and its cutoff's middle is 570 eV in r²SCAN, 510 eV in HSE06 and 510 eV in PBEsol. Each relaxed cell was searched for lower electronic states. A strained one starts from the unstrained structure and magnetic order, so another form may come lower under strain. Dipoles come from the stress less the perfect supercell's, averaged over the defect's own symmetry. Charged formation energies have Kumagai and Oba's correction, with r²SCAN's static permittivity and its slope in the strain. Their dipoles take the band edge's own slope, in place of the program's estimated offset. A barrier is a plain difference of energies.", "known_error": "This kind missed its check against measurements. The main methods missed five measured migration volumes, all small, by 93% of their mean size on average. Only one was in a host with a gap, germanium, where r²SCAN has the right sign but over twice the size. No saddle's anisotropy was checked. A migration volume can depend on the supercell's size, mostly in oxides and Ge. In r²SCAN a larger supercell changed 13 of 77 migration volumes by over 10% and 0.5 Å³, with a median of 19% among those. Ten of them were among the 32 in oxides, and two among the five in Ge.", "definitions": "Strain and stress are positive in tension. The conventional cell's a lies along x and its b in the plane of x and y, and tensors are listed as xx, yy, zz, yz, xz and xy. The elastic dipole is minus the formation energy's slope in the strain, with the atoms' chemical potentials fixed. The relaxation volume is that energy's slope in the pressure, where 1 Å³ is 6.24 meV/GPa. It's the crystal's change of volume at a fixed number of sites. An atom's listed neighbours are only its nearest, and may leave out bonds that are over about a tenth longer. A charged defect's values depend on where its electrons go, and have the Fermi level tied to the valence band's top unless they name the conduction band. Where a strain splits either edge, dipoles and slopes take its mean. The barrier is the saddle's energy over the lowest form's, which needn't lie beside it, and leaves out the defect's formation. The migration dipole is the saddle's less the mean over the lowest form's orientations, and a positive migration volume means that pressure raises the barrier. Under biaxial strain the crystal is a film on the named plane with a free face, and under uniaxial stress a bar along the named direction with free sides, both by linear elasticity. Slopes are for the printed orientation under each equivalent plane or direction. The series takes at each sign the one that lowers the energy most, as if the defect could turn, and does so for the form and the saddle separately, so it gives the easiest copy of this hop, which needn't be enough for long-range travel. The barrier's slopes hold only while a strain splits the lowest form's orientations by less than kT.", "notes": ["This charge needn't be the stable one at a given Fermi level.", "Without strain, one such path runs only along one line, or any equivalent one, and the search found none as low that spreads further."], "host_crystal": {"space_group": "P4_2/mnm", "a_b_c_Å": {"r²SCAN": [4.76, 4.76, 3.201], "HSE06": [4.755, 4.755, 3.188], "PBEsol": [4.769, 4.769, 3.212]}, "volume_per_atom_Å3": {"r²SCAN": 12.08, "HSE06": 12.01, "PBEsol": 12.18}, "bulk_modulus_GPa": {"r²SCAN": 203, "HSE06": 206, "PBEsol": 187}, "elastic_constants_in_r²SCAN_GPa": {"C11": 255, "C12": 174, "C13": 152, "C33": 437, "C44": 100, "C66": 205}, "band_gap_eV": {"r²SCAN": 1.78, "HSE06": 2.94, "PBEsol": 0.92}, "gap_under_pressure_meV_per_GPa": {"r²SCAN": 53.5, "HSE06": 55.0, "PBEsol": 53.6}}, "lowest_form": {"charge": 3, "net_spin_μB": 0, "structure_in_r²SCAN": {"point_group_within_0.1_Å": "2/m", "in_words": "One Ga lies between the sites, with 2 O at 1.84 Å and 4 O at 2.08 Å. The host's other largest moves are Sn by 0.37 Å and Sn by 0.37 Å.", "nearest_atoms_Å": ["Ga 0.00 0.00 0.00", "O -1.00 -1.54 0.00", "O 1.00 1.54 0.00", "O 1.31 -0.79 -1.40", "O -1.31 0.79 -1.40", "O 1.31 -0.79 1.40", "O -1.31 0.79 1.40", "Sn 2.75 0.02 0.00", "Sn -2.75 -0.02 0.00"]}, "Bader_charges_and_volumes_in_r²SCAN": "Ga +1.94 e and 6.8 Å³; the perfect host's O -1.31 e and 13.2 Å³; the perfect host's Sn +2.63 e and 9.9 Å³", "elastic_dipole_eV": {"r²SCAN": [9.8, 17.8, 6.5, 0.0, 0.0, 0.5], "HSE06": [10.7, 18.3, 6.2, 0.0, 0.0, 0.5], "PBEsol": [9.0, 16.5, 6.3, 0.0, 0.0, 0.0]}, "relaxation_volume_Å3": {"r²SCAN": 9.9, "HSE06": 10.2, "PBEsol": 10.0}, "relaxation_volume_with_the_Fermi_level_at_the_conduction_band_Å3": {"r²SCAN": 35.6, "HSE06": 36.6, "PBEsol": 35.8}}, "saddle": {"charge": 3, "net_spin_μB": 0, "structure_in_r²SCAN": {"point_group_within_0.1_Å": "-4", "in_words": "One Ga lies between the sites, with 4 O at 1.84 Å. The host's other largest moves are Sn by 0.32 Å, Sn by 0.32 Å, Sn by 0.32 Å and Sn by 0.32 Å.", "nearest_atoms_Å": ["Ga 0.00 0.00 0.00", "O -1.42 0.92 0.73", "O 0.91 1.42 -0.73", "O 1.42 -0.92 0.73", "O -0.92 -1.42 -0.73", "Sn -0.02 2.70 0.85", "Sn 2.69 0.02 -0.86", "Sn 0.02 -2.70 0.85", "Sn -2.69 -0.02 -0.86"]}, "Bader_charges_and_volumes_in_r²SCAN": "Ga +1.90 e and 7.5 Å³", "elastic_dipole_eV": {"r²SCAN": [16.3, 16.3, 10.8, 0.0, 0.0, 0.0], "HSE06": [17.1, 17.1, 10.4, 0.0, 0.0, 0.0], "PBEsol": [15.0, 15.0, 10.2, 0.0, 0.0, 0.0]}, "relaxation_volume_Å3": {"r²SCAN": 12.1, "HSE06": 12.4, "PBEsol": 12.2}, "relaxation_volume_with_the_Fermi_level_at_the_conduction_band_Å3": {"r²SCAN": 37.8, "HSE06": 38.9, "PBEsol": 37.9}}, "hop": {"largest_moves_between_its_ends": "Ga by (0.0, 0.0, -1.6) Å", "barrier_eV": {"r²SCAN": 0.12, "HSE06": 0.11, "PBEsol": 0.12}, "migration_dipole_eV": {"r²SCAN": [2.5, 2.5, 4.3, 0.0, 0.0, 0.0], "HSE06": [2.6, 2.6, 4.2, 0.0, 0.0, 0.0], "PBEsol": [2.2, 2.2, 3.9, 0.0, 0.0, 0.0]}, "migration_volume_Å3": {"r²SCAN": 2.2, "HSE06": 2.2, "PBEsol": 2.1}, "slopes_of_the_barrier": {"meV_per_%_of_biaxial_strain": {"(0 0 1)": {"r²SCAN": -20, "HSE06": -23, "PBEsol": -16}}, "meV_per_%_of_strain_under_uniaxial_stress": {"[1 0 0], [0 1 0]": {"r²SCAN": -4, "HSE06": -5, "PBEsol": -3}}}, "classical_rates_with_an_assumed_prefactor_of_1e13_per_s": {"at_400_°C": "A method's barrier is under 3 kT, so such a rate doesn't apply."}}, "agreement_of_the_methods": "Each of the defect's volumes and slopes has 3 methods. Of the 6 that aren't close to zero, they agree on every sign, and their range is a median 3% of the largest size.", "series_in_r²SCAN": {"hydrostatic_pressure": {"volume_change_%": [-1.5, 0.0, 1.5], "pressure_GPa": [3.18, 0.0, -2.92], "lowest_form": {"mean_distance_from_Ga_to_its_2_nearest_O_Å": [1.84, 1.841, 1.842]}, "saddle": {"mean_distance_from_Ga_to_its_4_nearest_O_Å": [1.836, 1.839, 1.842]}, "barrier_eV": [0.165, 0.122, 0.081]}, "biaxial_strain_on_(0 0 1)": {"strain_%": [-2.0, -1.0, 0.0, 1.0, 2.0], "stress_GPa": [-6.9, -3.34, 0.0, 3.11, 6.0], "volume_change_per_unit_strain": 1.31, "lowest_form": {"mean_distance_from_Ga_to_its_2_nearest_O_Å": [1.837, 1.839, 1.841, 1.844, 1.847]}, "saddle": {"mean_distance_from_Ga_to_its_4_nearest_O_Å": [1.83, 1.834, 1.839, 1.844, 1.85]}, "barrier_eV": [0.164, 0.143, 0.122, 0.102, 0.081]}, "uniaxial_stress_along_[1 0 0]_unless_another_is_named": {"strain_%": [-1.0, 0.0, 1.0], "stress_GPa": [-1.27, 0.0, 1.29], "volume_change_per_unit_strain": 0.26, "lowest_form": {"direction": ["[1 0 0]", null, "[0 1 0]"], "mean_distance_from_Ga_to_its_2_nearest_O_Å": [1.845, 1.841, 1.846]}, "saddle": {"mean_distance_from_Ga_to_its_4_nearest_O_Å": [1.849, 1.839, 1.853]}, "barrier_eV": [0.205, 0.122, 0.197]}}, "run_times": ["r²SCAN relaxation and search for lower states of the perfect supercell, in the DFT code (120 atoms): 69 s on 8 vCPUs (AMD EPYC).", "r²SCAN relaxation and search for lower states, in the DFT code (121 atoms): 344 s on 8 vCPUs (Intel Xeon).", "r²SCAN relaxations and searches for lower states under strain of the perfect supercell, in the DFT code, 4 runs (120 atoms): 148 to 257 s each on 8 vCPUs (AMD EPYC, Intel Xeon).", "r²SCAN relaxations and searches for lower states under strain, in the DFT code (121 atoms): 1,289 s on 8 vCPUs (Intel Xeon).", "r²SCAN saddle search and search for lower states, in the DFT code (121 atoms): 1,292 s on 8 vCPUs (Intel Xeon).", "r²SCAN saddle searches and searches for lower states under strain, in the DFT code (121 atoms): 1,763 s on 8 vCPUs (AMD EPYC).", "HSE06 relaxation and search for lower states of the perfect supercell, in the DFT code (120 atoms): 27 s on one H200.", "HSE06 relaxation and search for lower states, in the DFT code (121 atoms): 26 s on one H100.", "HSE06 saddle search and search for lower states, in the DFT code (121 atoms): 24 s on one H100.", "PBEsol relaxation and search for lower states of the perfect supercell, in the DFT code (120 atoms): 44 s on 8 vCPUs (AMD EPYC).", "PBEsol relaxation and search for lower states, in the DFT code (121 atoms): 90 s on 8 vCPUs (AMD EPYC).", "PBEsol saddle search and search for lower states, in the DFT code (121 atoms): 196 s on 8 vCPUs (Intel Xeon)."]}